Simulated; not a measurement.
{"formula": "C28H26CuN4O10", "space_group": "P-1", "property": "refractive index and optical absorption", "method": {"name": "r²SCAN+rVV10 by independent particles, moved to HSE06's gap, without excitons, local fields, phonons or spin–orbit coupling", "program": "dft", "known_error": "We have no test on magnets, and in our tests on 54 other crystals with direct gaps over 1.2 eV, it missed the refractive index measured below the gap by 3% on average."}, "notes": ["The onsets share the error of HSE06's gap. In our tests on nine magnetic oxides of copper, HSE06's gap was always wider than the measured one, by 1.4 eV on average.", "The remaining notes are on the crystal's structure and ground state.", "r²SCAN binds monovalent Cu in oxides too weakly against divalent Cu and the metal, by about 0.1 eV for each Cu atom in our test against measurement. So it makes Cu₂O unstable against CuO and Cu, though the real one is stable.", "Without a U, the gap in r²SCAN+rVV10 of a compound with moments on an open d shell can be several times too narrow.", "r²SCAN+rVV10 can choose the wrong magnetic order, or give one to a crystal that really has none."], "caution": "Some of these results are doubtful; see the notes after them.", "values": {"refractive_index_at_long_wavelengths": 1.69, "electronic_permittivity": 2.86, "refractive_index_at_589_nm": 1.72, "refractive_index_at_589_nm_by_polarisation": {"at 38° from b": 1.61, "at 47° from c": 1.68, "at 36° from a": 1.86}, "birefringence_at_long_wavelengths": 0.232, "birefringence_at_589_nm": 0.256, "abbe_number": 32, "onset_of_direct_absorption_at_1_per_μm_eV": 4.42, "onset_above_band_gap_eV": 0.59, "onset_of_direct_absorption_at_10_per_μm_eV": 5.59, "direct_absorption_at_589_nm_per_μm": 0, "efficiency_of_an_ideal_solar_cell_0.5_μm_thick_by_direct_absorption_percent": 0.0}, "structure": {"cell": {"a": 7.778, "b": 9.39, "c": 9.803, "alpha": 75.39, "beta": 74.12, "gamma": 86.97}, "sites": [["N", "2i", -0.0002, 0.9147, 0.2057], ["N", "2i", 0.3223, 0.8651, 0.5682], ["H", "2i", -0.0154, 0.5153, 0.1848], ["H", "2i", 0.004, 0.7496, 0.6059], ["H", "2i", 0.1901, 0.6453, 0.2715], ["H", "2i", 0.2573, 0.2905, 0.4808], ["H", "2i", 0.2521, 0.18, 0.74], ["H", "2i", 0.2521, 0.9994, 0.169], ["H", "2i", 0.225, 0.803, 0.6493], ["H", "2i", 0.2465, 0.8365, 0.9013], ["H", "2i", 0.3334, 0.4759, 0.7424], ["H", "2i", 0.3936, 0.9586, 0.847], ["H", "2i", 0.4038, 0.2198, 0.0602], ["H", "2i", 0.4228, 0.9044, 0.5988], ["H", "2i", 0.3941, 0.6523, 0.85], ["Cu", "1a", 0, 0, 0], ["C", "2i", 0.0047, 0.7965, 0.4929], ["C", "2i", 0.0509, 0.2688, 0.0855], ["C", "2i", 0.121, 0.4797, 0.1776], ["C", "2i", 0.1401, 0.1653, 0.699], ["C", "2i", 0.1416, 0.2269, 0.5545], ["C", "2i", 0.1415, 0.9365, 0.2505], ["C", "2i", 0.1495, 0.8803, 0.3939], ["C", "2i", 0.1806, 0.3578, 0.1202], ["C", "2i", 0.2338, 0.5514, 0.2264], ["C", "2i", 0.3113, 0.9186, 0.432], ["C", "2i", 0.3562, 0.3115, 0.108], ["C", "2i", 0.4079, 0.5007, 0.2196], ["C", "2i", 0.4689, 0.3822, 0.1587], ["C", "2i", 0.4702, 0.4303, 0.724], ["O", "2i", 0.1164, 0.1866, -0.0001], ["O", "2i", 0.112, 0.723, 0.8518], ["O", "2i", 0.2995, 0.9114, 0.9322], ["O", "2i", 0.4278, 0.0026, 0.3374], ["O", "2i", 0.4895, 0.6675, 0.3392]], "relaxed_in": "r²SCAN+rVV10", "starting_structure": "a measured one from the Crystallography Open Database"}, "ground_state": {"method": "r²SCAN+rVV10", "program": "dft", "energy_above_hull_meV_per_atom": 201, "magnetic_order": "ferromagnetic", "kind_of_order_is_decided_in_this_method": false}, "notes_on_the_results": {"notes": ["Every transition is moved up by 2.18 eV, which makes the least direct gap 3.91 eV, as in HSE06. The band gap in HSE06 is 3.82 eV, and without a phonon or the flip of a spin nothing is absorbed between the two.", "The transition across r²SCAN+rVV10's least direct gap, at Γ, is forbidden or nearly so: its Kane energy 2|p|²/m is under 0.01 eV. The first transition at that point whose mean Kane energy is 1 eV or more lies 1.87 eV higher.", "Direct absorption that is under 1 per μm, but can still matter in a thick piece, begins at the least direct gap of 3.91 eV.", "Some polarisation reaches 1 per μm at 4.39 eV, but from 4.74 to 4.89 eV none does, and only at 5.47 eV do they all. The first polarisation lies at 33° from b and the last at 41° from b, 69° apart. In between, the strongest absorption falls back to 0.33 per μm, at 4.76 eV.", "Up to 11 eV, the mean ε₂, smoothed by 0.1 eV, has 6 peaks, of which the lowest in energy and the most prominent are 0.19 at 4.6 eV, 2.9 at 5.8 eV, 3.3 at 6.3 eV and 3.2 at 7.4 eV.", "The shift exceeds the gap that it corrects, so the strength of the absorption near the edge is uncertain. Where that absorption is strong, the index is uncertain too, even at long wavelengths. In a magnet one shift for all transitions is crude, and those within an ion's own shell, which colour many such crystals, are missing. Local fields, which are strong in a molecule or a molecular ion, would lower the index most along its bonds, and can halve the birefringence, though they hardly changed a carbonate's.", "A weaker band lies below the main absorption, and the onset at 1 per μm may be either's.", "The remaining notes are on the crystal's structure and ground state.", "The magnetic order is undecided, since the lowest states are too close to rank with confidence. The spins lie 7.8 Å or more apart and hardly couple, so they would be paramagnetic at all but the lowest temperatures."]}, "run_times": {"this_property": ["HSE06 single point with band energies (69 atoms, 12 k-points, bands at 7 k-points, spin-polarised): 97 s on 32 vCPUs (Intel Xeon).", "r²SCAN+rVV10 single point with independent-particle optics (69 atoms, 72 k-points, 283 bands, k·p interpolation between the k-points, spin-polarised): 7.6 min on 16 vCPUs (Intel Xeon).", "r²SCAN+rVV10 single point with independent-particle optics (69 atoms, 72 k-points, 1 k-point for the optics, 89 empty bands, spin-polarised): 4.1 min on 16 vCPUs (Intel Xeon).", "Together these used 4.0 vCPU-hours."]}}